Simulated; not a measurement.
{"formula": "Ca3AsP", "space_group": "P2_1/c", "property": "infrared spectrum", "method": {"name": "r²SCAN+rVV10, from the harmonic vibrations at Γ and the Born charges, with the response to a field in r²SCAN", "program": "dft", "known_error": "In our tests of r²SCAN on 200 measured infrared and Raman lines of 41 crystals, half of the frequencies were within 1.6% and nine in ten within 7%, soft ones worst, but no intensity was compared with a measurement."}, "notes": ["By symmetry, the optical modes are 15Ag + 15Bg, seen in Raman spectra alone; and 14Au + 13Bu, seen in infrared spectra alone.", "Only a few kinds of bond are examined in naming a mode's motion, so it may also stretch others.", "The lines are at their harmonic, transverse frequencies. Stability away from Γ wasn't calculated. Intensities are areas, averaged over directions and for a mole of the formula as it's written. A relative one has the largest as 100, and is null where symmetry forbids the line. Brackets give the direction of the field that is absorbed. Only the main shares of the kinetic energy are given.", "The remaining notes are on the crystal's structure and ground state.", "The gap in r²SCAN+rVV10 is typically 20 to 30% too narrow, by our tests."], "values": {"infrared_active_lines": 27, "strongest_line_cm-1": 278, "its_intensity_km_per_mol": 501, "total_intensity_km_per_mol": 2330, "highest_polar_longitudinal_frequency_cm-1": 331, "lines": [{"frequency_cm-1": 76, "symmetry": "Ag", "relative_intensity": null, "raman_active": true, "kinetic_energy": "As 57%, Ca 43%"}, {"frequency_cm-1": 81, "symmetry": "Bu (⊥ b)", "relative_intensity": 5, "raman_active": false, "kinetic_energy": "Ca 60%, P 22%, As 18%"}, {"frequency_cm-1": 92, "symmetry": "Au (∥ b)", "relative_intensity": 2, "raman_active": false, "kinetic_energy": "Ca 45%, P 28%, As 27%"}, {"frequency_cm-1": 94, "symmetry": "Au (∥ b)", "relative_intensity": 3, "raman_active": false, "kinetic_energy": "Ca 51%, As 44%"}, {"frequency_cm-1": 96, "symmetry": "Bg", "relative_intensity": null, "raman_active": true, "kinetic_energy": "Ca 64%, As 19%, P 17%"}, {"frequency_cm-1": 98, "symmetry": "Ag", "relative_intensity": null, "raman_active": true, "kinetic_energy": "Ca 75%, As 15%"}, {"frequency_cm-1": 106, "symmetry": "Bg", "relative_intensity": null, "raman_active": true, "kinetic_energy": "Ca 70%, As 25%"}, {"frequency_cm-1": 107, "symmetry": "Bu (⊥ b)", "relative_intensity": 3, "raman_active": false, "kinetic_energy": "Ca 57%, As 32%"}, {"frequency_cm-1": 115, "symmetry": "Ag", "relative_intensity": null, "raman_active": true, "kinetic_energy": "Ca 59%, As 39%"}, {"frequency_cm-1": 118, "symmetry": "Au (∥ b)", "relative_intensity": 2, "raman_active": false, "kinetic_energy": "As 56%, Ca 39%"}, {"frequency_cm-1": 124, "symmetry": "Ag", "relative_intensity": null, "raman_active": true, "kinetic_energy": "Ca 76%, As 22%"}, {"frequency_cm-1": 124, "symmetry": "Bg", "relative_intensity": null, "raman_active": true, "kinetic_energy": "Ca 67%, As 32%"}, {"frequency_cm-1": 129, "symmetry": "Ag", "relative_intensity": null, "raman_active": true, "kinetic_energy": "As 59%, Ca 40%"}, {"frequency_cm-1": 129, "symmetry": "Bg", "relative_intensity": null, "raman_active": true, "kinetic_energy": "Ca 50%, As 49%"}, {"frequency_cm-1": 138, "symmetry": "Bg", "relative_intensity": null, "raman_active": true, "kinetic_energy": "Ca 85%, As 15%"}, {"frequency_cm-1": 139, "symmetry": "Au (∥ b)", "relative_intensity": 0, "raman_active": false, "kinetic_energy": "Ca 58%, As 31%"}, {"frequency_cm-1": 140, "symmetry": "Bu (⊥ b)", "relative_intensity": 2, "raman_active": false, "kinetic_energy": "Ca 65%, As 26%"}, {"frequency_cm-1": 141, "symmetry": "Au (∥ b)", "relative_intensity": 7, "raman_active": false, "kinetic_energy": "Ca 73%, As 21%"}, {"frequency_cm-1": 141, "symmetry": "Ag", "relative_intensity": null, "raman_active": true, "kinetic_energy": "Ca 71%, P 16%", "motion": "stretches Ca–P"}, {"frequency_cm-1": 144, "symmetry": "Bg", "relative_intensity": null, "raman_active": true, "kinetic_energy": "Ca 50%, As 35%"}, {"frequency_cm-1": 151, "symmetry": "Bg", "relative_intensity": null, "raman_active": true, "kinetic_energy": "As 42%, Ca 42%, P 16%"}, {"frequency_cm-1": 152, "symmetry": "Ag", "relative_intensity": null, "raman_active": true, "kinetic_energy": "Ca 55%, As 31%"}, {"frequency_cm-1": 156, "symmetry": "Au (∥ b)", "relative_intensity": 36, "raman_active": false, "kinetic_energy": "Ca 59%, As 40%"}, {"frequency_cm-1": 160, "symmetry": "Bu (⊥ b)", "relative_intensity": 14, "raman_active": false, "kinetic_energy": "Ca 52%, As 38%"}, {"frequency_cm-1": 163, "symmetry": "Au (∥ b)", "relative_intensity": 3, "raman_active": false, "kinetic_energy": "Ca 71%, As 28%"}, {"frequency_cm-1": 163, "symmetry": "Ag", "relative_intensity": null, "raman_active": true, "kinetic_energy": "Ca 65%, As 26%"}, {"frequency_cm-1": 171, "symmetry": "Bu (⊥ b)", "relative_intensity": 27, "raman_active": false, "kinetic_energy": "Ca 71%, As 23%"}, {"frequency_cm-1": 172, "symmetry": "Bu (⊥ b)", "relative_intensity": 29, "raman_active": false, "kinetic_energy": "Ca 57%, As 36%"}, {"frequency_cm-1": 172, "symmetry": "Bg", "relative_intensity": null, "raman_active": true, "kinetic_energy": "Ca 60%, As 38%"}, {"frequency_cm-1": 178, "symmetry": "Au (∥ b)", "relative_intensity": 0, "raman_active": false, "kinetic_energy": "Ca 92%"}, {"frequency_cm-1": 178, "symmetry": "Bu (⊥ b)", "relative_intensity": 70, "raman_active": false, "kinetic_energy": "Ca 42%, As 39%, P 18%"}, {"frequency_cm-1": 178, "symmetry": "Ag", "relative_intensity": null, "raman_active": true, "kinetic_energy": "P 52%, Ca 43%", "motion": "stretches Ca–P"}, {"frequency_cm-1": 179, "symmetry": "Bg", "relative_intensity": null, "raman_active": true, "kinetic_energy": "Ca 64%, As 28%"}, {"frequency_cm-1": 186, "symmetry": "Bu (⊥ b)", "relative_intensity": 3, "raman_active": false, "kinetic_energy": "Ca 57%, P 30%", "motion": "stretches Ca–P"}, {"frequency_cm-1": 187, "symmetry": "Ag", "relative_intensity": null, "raman_active": true, "kinetic_energy": "Ca 64%, P 29%"}, {"frequency_cm-1": 196, "symmetry": "Au (∥ b)", "relative_intensity": 2, "raman_active": false, "kinetic_energy": "Ca 83%, P 15%"}, {"frequency_cm-1": 200, "symmetry": "Ag", "relative_intensity": null, "raman_active": true, "kinetic_energy": "Ca 70%, As 18%"}, {"frequency_cm-1": 202, "symmetry": "Bu (⊥ b)", "relative_intensity": 2, "raman_active": false, "kinetic_energy": "Ca 75%, P 21%"}, {"frequency_cm-1": 207, "symmetry": "Ag", "relative_intensity": null, "raman_active": true, "kinetic_energy": "Ca 66%, P 30%"}, {"frequency_cm-1": 207, "symmetry": "Au (∥ b)", "relative_intensity": 13, "raman_active": false, "kinetic_energy": "Ca 83%"}, {"frequency_cm-1": 208, "symmetry": "Bg", "relative_intensity": null, "raman_active": true, "kinetic_energy": "Ca 77%"}, {"frequency_cm-1": 208, "symmetry": "Bu (⊥ b)", "relative_intensity": 4, "raman_active": false, "kinetic_energy": "Ca 89%"}, {"frequency_cm-1": 219, "symmetry": "Au (∥ b)", "relative_intensity": 11, "raman_active": false, "kinetic_energy": "Ca 72%, P 24%"}, {"frequency_cm-1": 226, "symmetry": "Bg", "relative_intensity": null, "raman_active": true, "kinetic_energy": "Ca 71%, P 28%"}, {"frequency_cm-1": 227, "symmetry": "Ag", "relative_intensity": null, "raman_active": true, "kinetic_energy": "Ca 79%, P 19%"}, {"frequency_cm-1": 227, "symmetry": "Au (∥ b)", "relative_intensity": 48, "raman_active": false, "kinetic_energy": "Ca 62%, P 38%", "motion": "stretches Ca–P"}, {"frequency_cm-1": 231, "symmetry": "Bg", "relative_intensity": null, "raman_active": true, "kinetic_energy": "P 52%, Ca 48%", "motion": "stretches Ca–P"}, {"frequency_cm-1": 245, "symmetry": "Bu (⊥ b)", "relative_intensity": 21, "raman_active": false, "kinetic_energy": "Ca 78%, P 20%", "motion": "stretches Ca–P"}, {"frequency_cm-1": 250, "symmetry": "Bu (⊥ b)", "relative_intensity": 30, "raman_active": false, "kinetic_energy": "Ca 65%, P 34%", "motion": "stretches Ca–P"}, {"frequency_cm-1": 261, "symmetry": "Bg", "relative_intensity": null, "raman_active": true, "kinetic_energy": "P 67%, Ca 33%", "motion": "stretches Ca–P"}, {"frequency_cm-1": 264, "symmetry": "Bg", "relative_intensity": null, "raman_active": true, "kinetic_energy": "Ca 89%", "motion": "stretches Ca–P"}, {"frequency_cm-1": 269, "symmetry": "Au (∥ b)", "relative_intensity": 0, "raman_active": false, "kinetic_energy": "P 72%, Ca 28%", "motion": "stretches Ca–P"}, {"frequency_cm-1": 269, "symmetry": "Ag", "relative_intensity": null, "raman_active": true, "kinetic_energy": "Ca 61%, P 38%", "motion": "stretches Ca–P"}, {"frequency_cm-1": 274, "symmetry": "Au (∥ b)", "relative_intensity": 28, "raman_active": false, "kinetic_energy": "P 69%, Ca 31%", "motion": "stretches Ca–P"}, {"frequency_cm-1": 278, "symmetry": "Bu (⊥ b)", "relative_intensity": 100, "raman_active": false, "kinetic_energy": "P 76%, Ca 24%", "motion": "stretches Ca–P"}, {"frequency_cm-1": 300, "symmetry": "Bg", "relative_intensity": null, "raman_active": true, "kinetic_energy": "P 69%, Ca 30%", "motion": "stretches Ca–P"}, {"frequency_cm-1": 301, "symmetry": "Ag", "relative_intensity": null, "raman_active": true, "kinetic_energy": "P 67%, Ca 33%", "motion": "stretches Ca–P"}]}, "structure": {"cell": {"a": 8.356, "b": 7.879, "c": 8.093, "beta": 98.26}, "sites": [["Ca", "4e", 0.0609, 0.0098, 0.222], ["Ca", "4e", 0.2769, 0.1103, 0.5876], ["Ca", "4e", 0.3758, 0.6962, 0.4969], ["As", "4e", 0.4169, 0.0746, 0.262], ["P", "4e", 0.056, 0.7187, 0.0111]], "relaxed_in": "r²SCAN+rVV10", "starting_structure": "a calculated one from the Alexandria database"}, "ground_state": {"method": "r²SCAN+rVV10", "program": "dft", "energy_above_hull_meV_per_atom": 36, "magnetic_order": "none"}, "notes_on_the_results": {"notes": ["The Born charges, as means over directions and each element's atoms, are 2.08 for Ca, −3.03 for As and −3.22 for P. A line's dipole needn't follow from the mean Born charges, since their principal values run from 1.49 to 2.71 for Ca."]}, "run_times": {"this_property": ["r²SCAN+rVV10 finite-difference Γ-point phonons with their ground state (20 atoms, 48 k-points): 7.1 min on 16 vCPUs (Intel Xeon).", "r²SCAN DFPT permittivity and Born charges with their ground state (20 atoms, 48 k-points, further k-points of its own for the field's response): 54 s on 16 vCPUs (AMD EPYC).", "Together these used 2.1 vCPU-hours."]}}